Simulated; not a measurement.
{"formula": "CaCo2Si2", "space_group": "I4/mmm", "property": "orbital make-up of the electronic states", "method": {"name": "r²SCAN, with Löwdin's projections of the states", "program": "our DFT code", "known_error": "In our tests on 61 crystals, our DFT code and VASP agreed within 0.05 eV on a centre and 1 point on a share nine times in ten, but another choice of orbitals often changes a share by 10 to 60% of itself, and typically moves a centre by 0.1 eV, or by 0.3 for an early metal's d and 0.7 for a metal's p."}, "notes": ["Our DFT code projects the states on free atoms' orbitals, made orthogonal by Löwdin's method, and our own script averages over energy, so counts and shares are approximate.", "A shell's centre is the mean energy of the middle 80% of its filled states, over all its element's atoms, and its marks are the means around their 10% and 90% points. Its count includes its share of the bonds, so a formally empty shell has one too.", "Energies are from the Fermi level, and states are counted down to −12 eV, or −17 for Si 3p. A shell may have gaps between its marks, so its centre is a mean and needn't be a level. Weight in a distant band can pull a mark far out, and the centre too.", "Densities of states are of both spins, and are converged to about 5%, except beside narrow peaks and in dips. Those at the Fermi level are averaged over about 0.1 eV, so beside a steep edge they take in its tail.", "The rest of the states lies in shells that aren't named, such as most elements' outer s, or in no orbital, as between the atoms. Most metals' empty p shells aren't projected on, so their neighbours' counts and shares take in part of that weight.", "The empty d shell of Ca is projected on for the shares, and not for the counts.", "The d shell of Ca is wide enough to take in part of the neighbours' states, so its weight at the Fermi level can be too high."], "values": {"filled_shells": {"Co 3d": {"electrons_per_atom": 8.1, "centre_eV": -2.03, "lower_mark_eV": -3.7, "upper_mark_eV": -0.9}, "Si 3p": {"electrons_per_atom": 3.2, "centre_eV": -3.45, "lower_mark_eV": -5.9, "upper_mark_eV": -1.3}}, "states_at_the_fermi_level_per_eV_per_atom": 0.32, "mean_states_per_eV_per_atom_in_ranges_from_the_fermi_level": {"−1.5 to 0 eV": 0.93, "−0.3 to 0 eV": 0.33, "0 to 0.3 eV": 0.39, "0 to 1.5 eV": 0.55}, "shares_at_the_fermi_level_percent": {"Co 3d": 50, "Si 3p": 24, "Ca 3d": 13, "the rest": 13}, "states_at_the_fermi_level_per_eV_per_atom_of_its_element": {"Ca 3d": 0.22, "Co 3d": 0.4, "Si 3p": 0.19}}, "structure": {"cell": {"a": 3.865, "c": 9.891}, "sites": [["Ca", "2a", 0, 0, 0], ["Co", "4d", 0, 0.5, 0.25], ["Si", "4e", 0, 0, 0.3663]], "relaxed_in": "r²SCAN", "starting_structure": "a calculated one from the Materials Project"}, "ground_state": {"method": "r²SCAN", "program": "our DFT code", "energy_above_hull_meV_per_atom": 0, "magnetic_order": "none"}, "notes_on_the_results": {"notes": ["Within 1.5 eV of the Fermi level the density of states, per eV and atom and averaged over about 0.1 eV, is highest (2.08) at −1.45 eV. It stays above half of that from −1.73 to −1.02 eV. Within 1.5 eV of the Fermi level it is lowest (0.32) at −0.05 eV."]}, "run_times": {"this_property": ["Our DFT code, r²SCAN single point with density of states, 2 runs (5 atoms, 10×10×10 k-mesh, 18×18×18 k-mesh for the density of states): 34 to 38 s each on 4 vCPUs (Intel Xeon).", "Of these, the runs added for the analysis of the shells used 2.5 vCPU-minutes.", "Of these, the runs added for the analysis of the Fermi level used 2.3 vCPU-minutes."]}}